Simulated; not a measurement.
{"property": "capture of carriers at a defect's level", "host": "4H-SiC", "formula": "SiC", "space_group": "P6_3mc", "defect": "O on a site of C next to O on a site of C", "symbol": "O_C–O_C", "level": "(+3/+2)", "lies_on": "the hexagonal site of C and the hexagonal site of C", "series": ["Capture at the levels of O_C–O_C in 4H-SiC", "Capture at the (+3/+2) level of O_C in 4H-SiC, alone and with a neighbouring defect"], "method": "Every value is calculated by DFT, and not measured, in our plane-wave PAW DFT code. Each is under its method's name: the screened hybrid HSE06; DD-r²SCAN, which is r²SCAN with a share of 1/ε∞ = 0.151 of unscreened exact exchange; the middle-range hybrid HISS; or plain r²SCAN, whose gap is too narrow. The cell has 160 sites, on r²SCAN's lattice, with a shifted 2×2×2 k-mesh and smooth cutoffs centred on 510 eV (HSE06 and HISS) and 540 eV (DD-r²SCAN and r²SCAN). Each charge's start came from a search of many sites, shapes and spins in r²SCAN and HSE06, on an earlier build. HSE06 relaxed those starts. To find two states that a downhill path joins, one charge's structure is then given the other charge and relaxed. Each method relaxed both states at those spins, and followed each along the line through the minima, with closed shells kept unpolarised. Lower electronic states were searched for at both minima's structures, and not at the other points. The points take a looser SCF tolerance than the default, which moved a test's energy by under 0.2 meV. Where the carrier leaves its orbital on the defect, the difference of the two curves is extended as a straight line. Levels have Kumagai and Oba's correction (Phys. Rev. B 89, 195205), and count from that method's own band edges. The ions beyond the cell are added, as a second vibration that a point charge displaces, to the relaxation energies, Huang–Rhys factors, light, barriers and cross-sections. Cross-sections follow Alkauskas, Yan and Van de Walle (Phys. Rev. B 90, 075202), on each method's anharmonic curves. All take HSE06's electron–phonon coupling with the bands within 26 meV of the edge, uncorrected for the cell's charge, and a point charge's Sommerfeld factor at HSE06's harmonic mean mass. That analysis is by our own code. There is no spin–orbit coupling, dispersion term, vibrational entropy or narrowing of the gap by vibrations.", "lab_check": {"result": "This kind missed most of the marks that were set before it was compared with measurements. Only its levels passed. The figures are HSE06's, mostly for Si, Ge and GaN, and no gate oxide or silicon nitride was checked.", "levels": "Passed in HSE06 and DD-r²SCAN, and missed in the other two. 55 of 57 were found, and missed by 0.13 eV on average (10% of the gap), and by up to 0.67. DD-r²SCAN's missed by 0.13, HISS's by 0.18 and r²SCAN's by 0.28. Differences within a host missed by 0.14 eV, which is 90% of their mean size, though those over 0.2 eV had the right sign in 93% of pairs. The only three in oxides (Ga₂O₃ and ZnO) were all about 0.4 eV too shallow (34 to 71% of their depth). HSE06's gaps of GaN and AlN are 8% too narrow, and the other hybrids' 5 to 16% too wide. Oxides' gaps may be further off.", "relaxation_energies": "Missed. 20 were too large by 0.17 eV on average (53% of the measured mean), as an offset and not a factor, and the other hybrids' were larger still. In GaN about 0.07 eV of that comes from how the measured ones are defined. Changes within a host were good to 28%, and those over 0.1 eV had the right sign in 96% of pairs. Ten phonon energies were 37% too low, largely as they leave out the ions beyond the cell.", "light": "Missed. All 16 energies were too low, by 0.45 eV on average (17%; DD-r²SCAN's missed by 12% and HISS's by 11%) and by up to 1.3 in ZnO, though changes over 0.2 eV within a host all had the right sign. Ten widths in GaN were within 11% on average, but their order was unreliable.", "cross_sections": "Missed badly. 30 of 44 got a value. The 16 that release under three times their relaxation energy were off by a median factor of 10, and by up to 10⁵. The other 14 were off by a median factor of about 6,000, and by up to 10¹⁰ or more, nearly all too low, as were all 7 at attractive centres.", "barriers": "Missed. The cross-sections' own had a value for only 11, which missed by 0.02 eV on average, or as much as their size. Of the 16 classical barriers on the curves, 8 were under 0.1 eV, and the rest were 0.12 to 2.3 eV. So a high barrier or a small cross-section here doesn't show that the real capture is slow."}, "known_error": "A random sample, of 69 levels of 25 defects, was repeated in HSE06 in a cell about twice as large, at one k-point. In gaps over 2 eV the levels moved by 0.3% of the gap on average, the relaxation energies by 1.5% of their mean and the barriers by 5% of theirs. In narrower gaps those were 1.3%, 7% and 27%, the last mostly in a few cases. Cross-sections typically moved under twofold, but at worst by over 10⁵ (in Ge). By the later, fuller set of those repeats, about one in nine distances between the minima, and one in seven Huang–Rhys factors, moved by 10% or more. Searching 26 crossings in all coordinates changed their barriers by about 20% of their mean, and lowered 5 by over 0.1 eV. In a small cell, VASP's HSE06 repeated 172 sums of the two relaxation energies to 0.3% of their mean in the wider gaps, and to 0.5% in the narrower. In one more it ended in another electronic state, and was 55% higher. A barrier that rests on an extended curve is rough. Searching 61 defects again, with three times the random moves, found a lower state at 7 of their 183 stable charges (4%).", "definitions": "Q is the mass-weighted distance along the straight line from the higher charge's minimum (x = 0) to the lower's (x = 1). A charge's relaxation energy is its energy at the other's structure above its own minimum. Its phonon energy is from the cell's curvature along Q about that minimum, and its Huang–Rhys factor counts the phonons in its relaxation. A barrier on the curves is the least classical energy at which the two states meet, with the carrier at its band's edge. Tunnelling or a crossing off the line can make a real activation energy far lower, and a repulsive centre's field adds to it. Marcus's is (released − λ)²/4λ, for the mean relaxation energy λ, where the two are within twofold. A capture is inverted if it releases more than the final charge's relaxation energy. Light's energies are vertical ones, between the level and that band's edge. They're given where they lie in the gap and both charges keep the carrier on the defect, and don't show that it glows. A width is at half height, for a Gaussian. It takes one vibration along the line for all those in the cell, and so is narrower than they would give wherever soft and stiff ones both take part. A cross-section is for direct capture by many phonons alone, into one final structure, and is the coefficient over √(3kT/m), with the density-of-states mass. It leaves out capture through excited or hydrogen-like states, other vibrations, Auger capture and light, so a real one can be far larger. The carrier is taken to be in its band, though many oxides trap holes by themselves. A host's atom between the sites, with an empty site beside it, has sometimes just swung aside by about 1 Å, with its bonds whole. A small v is a vacancy.", "notes_with_values_in_HSE06_unless_they_name_another_method": ["Some of these results are doubtful; see the notes after them."], "band_gap_eV": {"HSE06": 3.14, "DD-r²SCAN": 3.5, "HISS": 3.68, "r²SCAN": 2.61}, "level_above_valence_band_eV": {"HSE06": 0.15, "DD-r²SCAN": 0.33, "HISS": 0.4, "r²SCAN": -0.14}, "distance_between_the_minima_u½Å": {"HSE06": 1.76, "DD-r²SCAN": 1.76, "HISS": 1.76, "r²SCAN": 1.77}, "longest_move_of_an_atom_Å": {"HSE06": 0.23, "DD-r²SCAN": 0.23, "HISS": 0.22, "r²SCAN": 0.23}, "part_of_each_relaxation_energy_from_ions_beyond_the_cell_eV": 0.09, "states": [{"charge": 3, "net_spin_μB": 1, "structure_in_HSE06": "One O lies on a 4-fold site of C, with 3 Si at 1.86 to 1.87 Å. One O lies 0.47 Å from a 4-fold site of C, with 3 Si at 1.77 to 1.87 Å. Those two atoms are 2.94 Å apart.", "relaxation_energy_eV": {"HSE06": 0.83, "DD-r²SCAN": 0.87, "HISS": 0.96, "r²SCAN": 0.7}, "phonon_energy_meV": {"HSE06": 42, "DD-r²SCAN": 44, "HISS": 45, "r²SCAN": 41}, "Huang_Rhys_factor": {"HSE06": 18.0, "DD-r²SCAN": 19.0, "HISS": 20.0, "r²SCAN": 16.0}}, {"charge": 2, "net_spin_μB": 0, "structure_in_HSE06": "One O lies 0.32 Å from a 4-fold site of C, with 3 Si at 1.85 to 1.86 Å. One O lies 0.70 Å from a 4-fold site of C, with 3 Si at 1.80 to 1.82 Å. Those two atoms are 2.82 Å apart. Of the host's other atoms, these have drawn together: Si–Si from 3.08 to 2.37 Å.", "relaxation_energy_eV": {"HSE06": 1.0, "DD-r²SCAN": 1.04, "HISS": 1.12, "r²SCAN": 0.97}, "phonon_energy_meV": {"HSE06": 58, "DD-r²SCAN": 59, "HISS": 61, "r²SCAN": 57}, "Huang_Rhys_factor": {"HSE06": 17.0, "DD-r²SCAN": 17.0, "HISS": 18.0, "r²SCAN": 16.0}}], "electron_capture": {"reaction": "O_C–O_C(+3) + e⁻ → O_C–O_C(+2)", "centre": "attractive", "energy_released_eV": {"HSE06": 3.0, "DD-r²SCAN": 3.18, "HISS": 3.28, "r²SCAN": 2.75}, "barrier_rests_on_an_extended_curve_in": "HISS", "barrier_on_the_curves_eV": {"HSE06": "not found, as too few points count", "DD-r²SCAN": "not found, as too few points count", "HISS": "1.2 to 2.3, by where the extension begins", "r²SCAN": "not found, as the level stops moving"}, "Marcus's_barrier_eV": {"HSE06": 1.18, "DD-r²SCAN": 1.29, "HISS": 1.21, "r²SCAN": 1.09}, "emitted_light_eV": {"HSE06": 1.99, "DD-r²SCAN": 2.13, "HISS": 2.16, "r²SCAN": 1.78}, "its_width_at_0_K_eV": {"HSE06": 0.51, "DD-r²SCAN": 0.52, "HISS": 0.55, "r²SCAN": 0.49}, "no_cross_section": "The curves give none."}, "hole_capture": {"reaction": "O_C–O_C(+2) + h⁺ → O_C–O_C(+3)", "centre": "repulsive", "energy_released_eV": {"HSE06": 0.15, "DD-r²SCAN": 0.33, "HISS": 0.4, "r²SCAN": -0.14}, "Marcus's_barrier_eV": {"HSE06": 0.16, "DD-r²SCAN": 0.1, "HISS": 0.1, "r²SCAN": 0.29}, "absorbed_light_that_frees_the_carrier_eV": {"HSE06": 1.15, "DD-r²SCAN": 1.37, "HISS": 1.52, "r²SCAN": 0.83}, "doubts_on_the_cross_section": "A point charge overstates the repulsion of so heavy or weakly screened a carrier.", "direct_multiphonon_cross_section_at_300_K_cm²": {"HSE06": 4.4e-22, "DD-r²SCAN": 5.7e-21, "HISS": 7.6e-21, "r²SCAN": "under 1e-24"}, "its_range_among_the_hybrids_in_decades": 1.2, "in_HSE06": {"coupling_eV_per_u½Å": 0.036, "coupling_taken_at": "O_C–O_C(+3)", "Sommerfeld_factor_at_300_K": 2.2e-05, "coefficient_at_300_K_cm³_per_s": 4e-15, "cross_section_cm²": {"150 K": 1.8e-24, "450 K": 7.9e-21}, "its_activation_energy_near_300_K_eV": 0.2}}, "agreement_between_methods": {"the_level_lies": {"in the gap's lower half": "HSE06, DD-r²SCAN and HISS", "outside the gap": "r²SCAN"}, "the_electron's_capture_is": {"inverted": "HSE06, DD-r²SCAN, HISS and r²SCAN"}, "the_hole's_capture_is": {"not inverted": "HSE06, DD-r²SCAN, HISS and r²SCAN"}, "range_of_λ_among_the_hybrids_as_percent_of_its_mean": 13}, "atoms_in_HSE06": {"orbital_that_takes_the_carrier": "By Löwdin's projections at x = 0.5 and one k-point, which can make like atoms differ, it has 26% on Si1 (mostly p), 23% on Si7 (mostly p), 8% on O2 (mostly p), 8% on C3 (mostly p) and 8% on C4 (mostly p), and 12% on the half of the atoms that is furthest from the defect.", "bonds_and_near_distances_that_change_most_Å_from_+3_to_+2": ["Si7–Si1 2.693 → 2.370", "C2–Si7 1.857 → 1.930", "Si2–O2 1.860 → 1.799", "C3–Si8 1.884 → 1.837", "C1–Si1 1.818 → 1.865", "C4–Si9 1.888 → 1.841"], "columns": "atom | place at x = 0, in Å from the defect's middle | move to x = 1, in Å | moments at x = 0 and 1, in μB | Bader charges likewise", "nearest_atoms": ["O1 | 1.47 -0.06 0.04 | 0.04 0.02 -0.01 | 0.00 0.00 | -1.70 -1.70", "O2 | -1.47 0.06 -0.04 | 0.17 0.12 -0.10 | 0.10 0.00 | -1.72 -1.74", "Si1 | -0.84 -1.29 0.91 | -0.18 0.03 -0.02 | 0.24 0.00 | 2.48 2.08", "Si2 | -1.77 -0.15 -1.86 | 0.03 0.02 0.01 | 0.01 0.00 | 2.92 2.93", "Si3 | 1.31 -0.16 -1.81 | 0.00 0.00 0.00 | 0.00 0.00 | 2.92 2.92", "Si4 | -1.77 1.71 0.77 | 0.03 0.00 -0.03 | 0.01 0.00 | 2.92 2.92", "Si5 | 1.31 1.66 0.76 | 0.00 0.01 -0.01 | 0.00 0.00 | 2.92 2.92", "Si6 | 2.86 -1.08 0.76 | -0.01 0.01 -0.01 | 0.00 0.00 | 2.92 2.93", "Si7 | -3.53 -1.30 0.92 | 0.14 -0.02 0.01 | 0.19 0.00 | 2.47 2.26", "C1 | -0.34 -2.85 0.12 | -0.03 0.02 0.01 | 0.03 0.00 | -2.83 -2.83", "C2 | -4.84 -0.22 0.16 | 0.04 -0.02 0.02 | 0.01 0.00 | -2.82 -2.80", "C3 | -3.39 -2.95 0.14 | -0.04 -0.06 0.01 | 0.07 0.00 | -2.85 -2.87", "C4 | -3.40 -1.11 2.73 | -0.04 -0.03 0.05 | 0.07 0.00 | -2.86 -2.89", "Si8 | -4.94 -3.81 0.78 | 0.00 -0.01 0.00 | 0.02 0.00 | 2.87 2.89", "Si9 | -4.96 -2.00 3.33 | -0.01 -0.01 0.01 | 0.02 0.00 | 2.86 2.88"]}, "curves_in_HSE06": {"columns": "x | Q in u½Å | the cell's energy in eV above its own minimum, of O_C–O_C(+3) | of O_C–O_C(+2). Brackets mark a point that the curve leaves out, as one charge's electrons are changing their state there or before it, and a dash one that wasn't obtained.", "points": ["-2.59 | -4.55 | 2.768 | –", "-1.80 | -3.17 | 1.361 | (3.453)", "-1.03 | -1.81 | 0.533 | 2.459", "-0.45 | -0.79 | 0.118 | 1.614", "0.00 | 0.00 | 0.000 | 0.915", "0.25 | 0.44 | 0.043 | 0.560", "0.50 | 0.88 | 0.178 | 0.269", "0.75 | 1.32 | 0.411 | 0.072", "1.00 | 1.76 | 0.737 | 0.000", "1.35 | 2.38 | (1.171) | 0.169", "1.66 | 2.92 | – | 0.626", "1.96 | 3.45 | – | 1.426", "2.26 | 3.97 | – | 2.630"]}, "host_crystal": {"primitive_cell_Å": ["3.0779 0.0000 0.0000", "-1.5390 2.6655 0.0000", "0.0000 0.0000 10.0772"], "supercell_matrix": [[0, 4, 0], [2, -1, -1], [-5, -2, 0]], "nearest_image_Å": 12.3, "means_over_directions_in_r²SCAN": {"optical_permittivity": 6.64, "static_permittivity": 10.0, "mean_longitudinal_optical_phonon_meV": 121}, "masses_of_one_band_and_valley_in_HSE06": {"electron": {"density_of_states": 0.35, "harmonic_mean": 0.34}, "hole": {"density_of_states": 1.6, "harmonic_mean": 0.68}}}, "notes_on_the_results": {"notes_with_values_in_HSE06_unless_they_name_another_method": ["O_C–O_C(+3) is never the lowest charge (a negative U), by at least 0.50 eV: +4 and +2 are equal at 0.64 eV from the valence band's edge.", "In the search for starts this pair at +3 lay above its separated parts at every Fermi level, so there it isn't bound, and would last only while they can't move.", "In r²SCAN the level lies outside the gap, so one of the two charges would give up its carrier to a band.", "In r²SCAN the level stops moving along the line before it reaches the conduction band. An excited state, which an extended curve may follow, or other motions could still take it there, so this doesn't show that electrons are captured slowly.", "In r²SCAN the curves leave out one or more points at or between the minima, from where the energy or slope breaks from their trend, so barriers beyond that are less sure."]}, "run_times": ["HSE06 relaxation and search for lower electronic states in our DFT code, 3 runs (160 atoms): 24 to 30 s each on one H100.", "HSE06 in our DFT code: both charges' relaxations, the points of both curves, and the searches for lower electronic states (160 atoms): 256 s on one H100.", "HSE06 relaxation of the perfect supercell, and band edges in the primitive cell, in our DFT code (160 atoms): 17 s on one H200.", "HSE06 electron–phonon couplings with the band edges in our DFT code (160 atoms): 181 s on one H100.", "DD-r²SCAN in our DFT code: both charges' relaxations, the points of both curves, and the searches for lower electronic states (160 atoms): 272 s on one H100.", "DD-r²SCAN relaxation of the perfect supercell, and band edges in the primitive cell, in our DFT code (160 atoms): 22 s on one H200.", "HISS in our DFT code: both charges' relaxations, the points of both curves, and the searches for lower electronic states (160 atoms): 244 s on one H100.", "HISS relaxation of the perfect supercell, and band edges in the primitive cell, in our DFT code (160 atoms): 24 s on one H200.", "r²SCAN in our DFT code: both charges' relaxations, the points of both curves, and the searches for lower electronic states (160 atoms): 1,540 s on 32 vCPUs (AMD EPYC 9755).", "r²SCAN relaxation of the perfect supercell, and band edges in the primitive cell, in our DFT code (160 atoms): 27 s on 32 vCPUs (AMD EPYC)."]}